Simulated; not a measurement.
{"formula": "Rb2NiAs2", "space_group": "Cmcm", "property": "effective masses", "method": {"name": "r²SCAN+rVV10 without spin–orbit coupling or phonons, as the bare bands' conductivity masses, averaged over each edge's carriers at 300 K", "program": "The DFT code and BoltzTraP2 26.3.1", "known_error": "We have no test on the edges of a gap that may lie between d levels, whose masses depend strongly on the functional."}, "notes": ["A carrier's mass is the harmonic mean over directions.", "The distance to the next band is the least at one k-point, among the states within 0.1 eV of the edge.", "Values are capped at 50 mₑ. A heavier mass is only rough, and the interpolation's noise can make it far too light.", "Coordinates of k are in the reciprocal axes of the conventional cell."], "caution": "Some of these results are doubtful; see the notes after them.", "structure": {"cell": {"a": 6.802, "b": 14.059, "c": 5.885}, "sites": [["Rb", "4c", 0, 0.2085, 0.25], ["Rb", "4c", 0, 0.5952, 0.25], ["Ni", "4a", 0, 0, 0], ["As", "8g", 0.1776, 0.9031, 0.25]], "relaxed_in": "r²SCAN+rVV10", "starting_structure": "a calculated one from the Materials Project"}, "values": {"electron_mass_mₑ": 0.38, "electron_masses_by_direction_mₑ": {"along a": 0.15, "along c": 0.86, "along b": 12}, "electron_density_of_states_mass_mₑ": 1.4, "effective_density_of_conduction_states_at_300_K_per_cm3": 4.3e+19, "conduction_bottom_at": "near k = (0.49, 0.07, 0.02)", "distance_to_the_next_conduction_band_eV": 0.08, "hole_mass_mₑ": 2.1, "hole_masses_by_direction_mₑ": {"along c": 0.71, "along a": "over 50", "along b": "over 50"}, "hole_density_of_states_mass_mₑ": 6.6, "effective_density_of_valence_states_at_300_K_per_cm3": 4.2e+20, "valence_top_at": "Γ", "distance_to_the_next_valence_band_eV": 0.52}, "ground_state": {"method": "r²SCAN+rVV10", "program": "dft", "energy_above_hull_meV_per_atom": 0, "magnetic_order": "none"}, "notes_on_the_results": {"notes": ["Holes, whose edge lies at Γ: 0.71 mₑ along c, 75 along a and 550 along b, with a harmonic mean of 2.11. Their density-of-states mass, with all bands and valleys, is 6.59 mₑ. At the edge's own wavevector, the next band lies 0.84 eV lower. Among the states within 0.1 eV of the edge, that vertical distance falls to about 0.52 eV.", "The gap of these bands, 0.45 eV, is well under HSE06's with spin–orbit coupling, 1.56, but HSE06 can overstate the gaps of such compounds, so either may be the nearer.", "The remaining notes are on the crystal's structure and ground state.", "In r²SCAN+rVV10, a gap as narrow as this crystal's is often half the real one, or less."]}, "run_times": {"this_property": ["r²SCAN+rVV10 single point with band energies, 6 runs (10 atoms, 96 k-points): from 7 s (bands at 42 k-points) to 39 s (bands at 320 k-points) on 16 vCPUs (Intel Xeon), summing to 2.2 min.", "r²SCAN+rVV10 single point with band energies (10 atoms, 96 k-points, bands at 1 k-point): 14 s on 4 vCPUs (Intel Xeon).", "BoltzTraP2, band interpolation and Boltzmann transport (10 atoms, 4 bands, 756 irreducible k-points): 18 s on 4 vCPUs (Intel Xeon).", "Together these used 37 vCPU-minutes."]}}